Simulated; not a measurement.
{"formula": "InGaThCl6", "space_group": "P-31c", "property": "orbital make-up of the electronic states", "method": {"name": "r²SCAN+rVV10, with Löwdin's projections of the states", "program": "our DFT code", "known_error": "In our tests on 61 crystals, our DFT code and VASP agreed within 0.05 eV on a centre and 1 point on a share nine times in ten, but another choice of orbitals often changes a share by 10 to 60% of itself, and typically moves a centre by 0.1 eV, or by 0.3 for an early metal's d and 0.7 for a metal's p."}, "notes": ["Our DFT code projects the states on free atoms' orbitals, made orthogonal by Löwdin's method, and our own script averages over energy, so counts and shares are approximate.", "A shell's centre is the mean energy of the middle 80% of its filled states, over all its element's atoms, and its marks are the means around their 10% and 90% points. Its count includes its share of the bonds, so a formally empty shell has one too.", "Energies are from the valence-band top, and states are counted down to −12 eV, or −17 for In 5s, In 5p, Ga 4s, Ga 4p, Th 6d and Cl 3p. A shell may have gaps between its marks, so its centre is a mean and needn't be a level. Weight in a distant band can pull a mark far out, and the centre too.", "The shares of the highest filled and the lowest empty state are means over any states that are degenerate with them. Those within 0.3 eV can differ, since a flatter band nearby can outweigh that state.", "In reality the 5f states of Th are much changed by spin–orbit coupling and by correlation, which are left out, so their figures are only a rough guide.", "The rest of the states lies in shells that aren't named, such as most elements' outer s, or in no orbital, as between the atoms. Most metals' empty p shells aren't projected on, so their neighbours' counts and shares take in part of that weight.", "The d shell of Th is wide enough to take in part of the neighbours' states, so its weight in the filled states can be too high.", "The f shell of Th is empty in the free atom, so its count is mixed in from other states, and its weight in the filled states depends much on the projection.", "r²SCAN puts the empty f levels of Th too low, so their share of the lowest empty states can be too high.", "These states are calculated without spin–orbit coupling, which would split In 5p, Th 5f and Th 6d.", "The remaining notes are on the crystal's structure and ground state.", "The gap of a halide in r²SCAN+rVV10 is typically 25 to 35% too narrow, by our tests."], "values": {"filled_shells": {"In 5s": {"electrons_per_atom": 1.9, "centre_eV": -1.88, "lower_mark_eV": -4.5, "upper_mark_eV": -0.2}, "In 5p": {"electrons_per_atom": 0.7, "centre_eV": null, "lower_mark_eV": null, "upper_mark_eV": -2.4}, "Ga 4s": {"electrons_per_atom": 2.0, "centre_eV": -2.63, "lower_mark_eV": -4.9, "upper_mark_eV": -0.4}, "Ga 4p": {"electrons_per_atom": 0.8, "centre_eV": null, "lower_mark_eV": null, "upper_mark_eV": -2.4}, "Th 6d": {"electrons_per_atom": 2.0, "centre_eV": null, "lower_mark_eV": null, "upper_mark_eV": -2.0}, "Th 5f": {"electrons_per_atom": 0.6, "centre_eV": -2.39, "lower_mark_eV": -3.2, "upper_mark_eV": -0.9}, "Cl 3p": {"electrons_per_atom": 5.3, "centre_eV": -2.76, "lower_mark_eV": -4.0, "upper_mark_eV": -1.8}}, "shares_within_0.3_eV_of_the_valence_band_top_percent": {"In 5s": 39, "Cl 3p": 38, "Ga 4s": 15, "Th 6d": 3, "Th 5f": 3, "Ga 4p": 1, "the rest": 2}, "shares_within_0.3_eV_of_the_conduction_band_bottom_percent": {"Th 5f": 88, "In 5p": 4, "Ga 4p": 2, "Cl 3p": 2, "Th 6d": 1, "the rest": 2}, "shares_of_the_highest_filled_state_percent": {"Cl 3p": 39, "In 5s": 29, "Ga 4s": 24, "Th 5f": 4, "Th 6d": 3, "the rest": 1}, "shares_of_the_lowest_empty_state_percent": {"Th 5f": 83, "In 5p": 8, "Ga 4p": 6, "Cl 3p": 1, "the rest": 2}}, "structure": {"cell": {"a": 7.508, "c": 12.189}, "sites": [["In", "2b", 0, 0, 0], ["Ga", "2c", "1/3", "2/3", 0.25], ["Th", "2d", "2/3", "1/3", 0.25], ["Cl", "12i", 0.028, 0.3769, 0.627]], "relaxed_in": "r²SCAN+rVV10", "starting_structure": "a calculated one from the Alexandria database"}, "ground_state": {"method": "r²SCAN+rVV10", "program": "our DFT code", "energy_above_hull_meV_per_atom": 115, "magnetic_order": "none"}, "notes_on_the_results": {"notes": ["Part of In 5p lies far down, among the s bands, which pull its lower mark down to −14.7 eV, and can pull its centre too, which comes out at −5.02 eV, so neither is given as a value.", "Part of Ga 4p lies far down, among the s bands, which pull its lower mark down to −14.7 eV, and can pull its centre too, which comes out at −4.73 eV, so neither is given as a value.", "Part of Th 6d lies far down, among the s bands, which pull its lower mark down to −15.0 eV, and can pull its centre too, which comes out at −5.18 eV, so neither is given as a value."]}, "run_times": {"this_property": ["Our DFT code, r²SCAN+rVV10 single point with density of states (18 atoms, 48 k-points, 405-point k-mesh for the density of states): 43 s on 16 vCPUs (Intel Xeon)."]}}